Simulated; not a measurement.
{"formula": "Dy2CdS4", "space_group": "Fd-3m", "property": "surface energy and band edges", "of": {"face": "(1 1 0)", "terminations": ["half a plane of S, with Dy at 0.11 Å beneath it as cut", "half a plane of S, with DyCdS2 at 1.87 Å beneath it as cut"]}, "method": {"name": "r²SCAN+rVV10 on a slab", "program": "our DFT code"}, "notes": ["The cut leaves half of one plane on each side, and a face that ends in a whole plane can have very different values.", "The cut breaks 7.9 Dy–S (2.72 Å) and 3.4 Cd–S (2.55 Å) bonds per nm², for the two new faces together.", "The slab's two sides differ, so its energy and stress are their means, and any pair of numbers is in the order of the terminations.", "The slab is bare and stoichiometric. A learned potential (PET-OMat) chose its cut.", "The remaining notes are on the crystal's structure and ground state.", "Dy is calculated as trivalent, with its 4f electrons held in the core, so their moment and levels are left out. Its PAW file is pslibrary's, regenerated with an added f projector that was set by agreement with VASP.", "The gap in r²SCAN+rVV10 is typically 20 to 30% too narrow, by our tests."], "caution": "Some of these results are doubtful; see the notes after them.", "values": {"mean_surface_energy_J_per_m2": null, "ionisation_energy_eV": null, "electron_affinity_eV": null}, "structure": {"origin_choice": 2, "cell": {"a": 11.189}, "sites": [["Dy", "16c", 0, 0, 0], ["Cd", "8b", 0.375, 0.375, 0.375], ["S", "32e", 0.2433, 0.2433, 0.2433]], "relaxed_in": "r²SCAN+rVV10", "starting_structure": "a calculated one from the Materials Project", "slab": {"atoms": 70, "thickness_A": 19.8, "surface_cell": {"a": 7.91, "b": 11.19, "gamma": 90.0}}}, "ground_state": {"method": "r²SCAN+rVV10", "program": "our DFT code", "energy_above_hull_meV_per_atom": 16, "magnetic_order_without_4f_moments": "none"}, "notes_on_the_results": {"notes": ["As cut, the slab has an electric field inside, from a polar cut or from charge that passes between its sides, and it wasn't relaxed. Another termination of this face needn't have one. Such a field tilts a slab's levels, and makes its energy depend on its thickness. So its figures are unreliable, and none is given as a value."], "on_the_method": {"known_error": "None applies, since it gives no value."}}, "run_times": {"this_property": ["The learned potential PET-OMat, first guess at the structure, which DFT may not use (14 atoms): 11 s on 4 vCPUs (AMD EPYC).", "The learned potential PET-OMat, screening and relaxations of candidate slabs, 3 runs (at most 128 atoms): from 90 s (1 face) to 5.5 min (8 faces) on 16 vCPUs (AMD EPYC), summing to 8.6 min.", "Our DFT code, r²SCAN+rVV10 single point, 17 runs: from 15 s (56 atoms, 2 k-points, cell with vacuum) to 6.2 min (70 atoms, 35 k-points, cell with vacuum) on 16 vCPUs (AMD EPYC), summing to 23 min.", "Our DFT code, r²SCAN+rVV10 single point, 3 runs: from 17 s (14 atoms, 42 k-points) to 30 s (28 atoms, 24 k-points) on 4 vCPUs (AMD EPYC), summing to 77 s.", "Our DFT code, r²SCAN+rVV10 relaxation in a fixed cell, 6 runs (6 k-points, cell with vacuum): from 49 s (42 atoms, 6 steps) to 3.9 min (84 atoms, 13 steps) on 16 vCPUs (AMD EPYC), summing to 9.9 min.", "Our DFT code, r²SCAN+rVV10 single point with band energies, 3 runs (6 k-points, bands at 14 k-points, cell with vacuum): from 90 s (70 atoms) to 2.7 min (84 atoms) on 16 vCPUs (AMD EPYC), summing to 6.0 min.", "Our DFT code, r²SCAN+rVV10 single point with band energies, 2 runs (14 atoms, bands at 1 k-point): 9 s (4×4×4 k-mesh) and 10 s (3×3×3 k-mesh) on 4 vCPUs (AMD EPYC).", "Our DFT code, HSE06 single point, 4 runs: from 39 s (14 atoms, 4×4×4 k-mesh) to 19 min (42 atoms, 4 k-points, cell with vacuum) on 16 vCPUs (AMD EPYC), summing to 51 min.", "Together these used 26 vCPU-hours.", "These runs were for 5 cuts of its faces together."]}}